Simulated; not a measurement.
{"formula": "La2MnIr3Ge4", "space_group": "P-4m2", "property": "orbital make-up of the electronic states", "method": {"name": "r²SCAN, with Löwdin's projections of the states", "program": "our DFT code", "known_error": "In our tests on 61 crystals, our DFT code and VASP agreed within 0.05 eV on a centre and 1 point on a share nine times in ten, but another choice of orbitals often changes a share by 10 to 60% of itself, and typically moves a centre by 0.1 eV, or by 0.3 for an early metal's d and 0.7 for a metal's p."}, "notes": ["Our DFT code projects the states on free atoms' orbitals, made orthogonal by Löwdin's method, and our own script averages over energy, so counts and shares are approximate.", "A shell's centre is the mean energy of the middle 80% of its filled states, over all its element's atoms, and its marks are the means around their 10% and 90% points. Its count includes its share of the bonds, so a formally empty shell has one too.", "Energies are from the Fermi level, and states are counted down to −12 eV, or −17 for La 5d, Ge 4s and Ge 4p. A shell may have gaps between its marks, so its centre is a mean and needn't be a level. Weight in a distant band can pull a mark far out, and the centre too.", "Densities of states are of both spins, and are converged to about 5%, except beside narrow peaks and in dips. Those at the Fermi level are averaged over about 0.1 eV, so beside a steep edge they take in its tail.", "The rest of the states lies in shells that aren't named, such as most elements' outer s, or in no orbital, as between the atoms. Most metals' empty p shells aren't projected on, so their neighbours' counts and shares take in part of that weight.", "The d shell of La is wide enough to take in part of the neighbours' states, so its weight in the filled states and at the Fermi level can be too high.", "The f shell of La is empty in the free atom, so its count is mixed in from other states, and its weight in the filled states and at the Fermi level depends much on the projection.", "These states are calculated without spin–orbit coupling, which would split Ir 5d.", "The remaining notes are on the crystal's structure and ground state.", "r²SCAN can give a metal moments that are too large, or that the real one lacks, and can choose the wrong order."], "structure": {"cell": {"a": 4.285, "c": 10.347}, "sites": [["La", "2g", 0, 0.5, 0.2577], ["Mn", "1a", 0, 0, 0], ["Ir", "1b", 0.5, 0.5, 0], ["Ir", "2g", 0, 0.5, 0.6228], ["Ge", "1c", 0.5, 0.5, 0.5], ["Ge", "1d", 0, 0, 0.5], ["Ge", "2g", 0, 0.5, 0.8634]], "relaxed_in": "r²SCAN", "starting_structure": "a calculated one from the Alexandria database"}, "values": {"filled_shells": {"La 5d": {"electrons_per_atom": 2.2, "centre_eV": -2.72, "lower_mark_eV": -8.1, "upper_mark_eV": -0.3}, "La 4f": {"electrons_per_atom": 0.2, "centre_eV": -1.85, "lower_mark_eV": -5.1, "upper_mark_eV": -0.2}, "Mn 3d": {"electrons_per_atom": 5.5, "centre_eV": -3.04, "lower_mark_eV": -4.4, "upper_mark_eV": -1.1}, "Ir 5d": {"electrons_per_atom": 8.1, "centre_eV": -2.82, "lower_mark_eV": -5.0, "upper_mark_eV": -1.0}, "Ge 4s": {"electrons_per_atom": 1.4, "centre_eV": -9.17, "lower_mark_eV": -10.8, "upper_mark_eV": -4.3}, "Ge 4p": {"electrons_per_atom": 2.9, "centre_eV": -3.56, "lower_mark_eV": -6.8, "upper_mark_eV": -0.7}}, "states_at_the_fermi_level_per_eV_per_atom": 0.56, "mean_states_per_eV_per_atom_in_ranges_from_the_fermi_level": {"−1.5 to 0 eV": 0.65, "−0.3 to 0 eV": 0.61, "0 to 0.3 eV": 0.48, "0 to 1.5 eV": 0.48}, "shares_at_the_fermi_level_percent": {"Ir 5d": 29, "Ge 4p": 27, "La 5d": 23, "Mn 3d": 10, "La 4f": 3, "Ge 4s": 2, "the rest": 6}, "states_at_the_fermi_level_per_eV_per_atom_of_its_element": {"La 5d": 0.64, "La 4f": 0.091, "Mn 3d": 0.54, "Ir 5d": 0.54, "Ge 4s": 0.028, "Ge 4p": 0.37}}, "ground_state": {"method": "r²SCAN", "program": "our DFT code", "energy_above_hull_meV_per_atom": 30, "magnetic_order": "antiferromagnetic"}, "notes_on_the_results": {"notes": ["Within 1.5 eV of the Fermi level the density of states, per eV and atom and averaged over about 0.1 eV, is highest (0.74) at −0.45 eV. Within 1.5 eV of the Fermi level it is lowest (0.40) at +0.65 eV."]}, "run_times": {"this_property": ["Our DFT code, r²SCAN single point with density of states (20 atoms, 200 k-points, 1,215-point k-mesh for the density of states, spin-polarised): 5.1 min on 16 vCPUs (AMD EPYC)."]}}